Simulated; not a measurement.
{"formula": "Ca3Au2", "space_group": "P4/mbm", "property": "relaxed structure and formation energy", "method": {"name": "r²SCAN", "program": "dft", "known_error": "On alloys and other crystals with few anions or none in our tests, it missed measured formation enthalpies by 0.05 eV per atom and volumes by 1.5% on average. Its competing phases and elements may have used any of our builds. Put on one zero, their energies agreed within 0.13 meV per atom in nine of ten, but about one magnetic run in fifty ended in another state."}, "notes": ["A learned potential took the relaxation's first steps, and DFT finished it. No distortion of lower symmetry was looked for, except any that an order of spins or orbitals brings, so the crystal may be unstable against one.", "The values with spin–orbit coupling rest on a further run, with no atom moved. All the others leave it out.", "The hull is built from a list of measured and predicted phases of these elements, in the same method. Most of those were relaxed by a learned potential and then loosely by DFT, which in a few left the potential's cell as it was.", "In our tests the cohesive energies of 22 transition metals missed by 0.4 eV per atom on average, and a compound carries its elements' errors in proportion.", "The states at the Fermi level are averaged over about 0.1 eV.", "A label such as Ca1 counts that element's sites, in the structure's order.", "The formation energy is relative to fcc Ca and fcc Au."], "structure": {"cell": {"a": 7.961, "c": 4.257}, "sites": [["Ca", "2a", 0, 0, 0], ["Ca", "4h", 0.1601, 0.6601, 0.5], ["Au", "4g", 0.3662, 0.8662, 0]], "relaxed_in": "r²SCAN", "before_relaxation": {"source": "a calculated one from the Open Quantum Materials Database", "space_group": "P4/mbm", "cell": {"a": 8.066, "c": 4.168}, "sites": [["Ca", "2a", 0, 0, 0], ["Ca", "4h", 0.1565, 0.6565, 0.5], ["Au", "4g", 0.3612, 0.8612, 0]]}}, "values": {"formation_energy_eV_per_atom": -0.733, "energy_above_hull_meV_per_atom": 14, "cohesive_energy_eV_per_atom": 3.35, "band_gap_eV": 0.0, "states_at_fermi_level_per_eV_per_atom": 0.68, "unenhanced_sommerfeld_coefficient_mJ_per_K2_per_mol_of_atoms": 1.6, "density_g_per_cm3": 6.33, "volume_Å3_per_atom": 26.98, "magnetic_order": "none", "formation_energy_with_spin_orbit_eV_per_atom": -0.741, "band_gap_with_spin_orbit_eV": 0.0, "states_at_fermi_level_with_spin_orbit_per_eV_per_atom": 0.68, "dimensions_of_bonding": 3, "is_polar": false, "nearest_neighbours_Å": {"Au–Au": 3.01, "Ca–Au": 3.1}, "neighbours": {"Ca1": "4 Au at 3.10 Å and 8 Ca at 3.67 Å [distorted cuboctahedron]", "Ca2": "6 Au (2 at 3.15 and 4 at 3.17 Å) and 5 Ca (1 at 3.61 and 4 at 3.67 Å)", "Au": "1 Au at 3.01 Å and 8 Ca (2 at 3.10, 2 at 3.15 and 4 at 3.17 Å)"}, "lowest_mixture_of_other_formulas": [{"formula": "Ca5Au3", "space_group": "I4/mcm", "share_of_atoms": 0.64, "formation_energy_eV_per_atom": -0.71, "structure_is_from": "the Materials Project"}, {"formula": "Ca5Au4", "space_group": "P2_1/c", "share_of_atoms": 0.36, "formation_energy_eV_per_atom": -0.795, "structure_is_from": "the Materials Project"}], "energy_above_that_mixture_meV_per_atom": 7}, "notes_on_the_results": {"notes": ["The crystal lies 14 meV per atom above another structure of this formula, one built by analogy with a form of Eu₃Au₂, in space group R-3. That structure has a formation energy of −0.747 eV per atom and 27.8 Å³ per atom, and is listed with 15 atoms in its primitive cell. On its own mesh of k-points, that structure's gap is zero in r²SCAN.", "No lower state came from starting with parallel or opposed spins."]}, "run_times": {"relaxation_and_ground_state": ["The learned potential PET-MAD, first guess at the structure, which DFT may not use (10 atoms): 13 s on 4 vCPUs (AMD EPYC).", "r²SCAN single point, 7 runs (10 atoms): from 9 s (128 k-points, light settings) to 20 s (128 k-points, spin-polarised, light settings) on 4 vCPUs (AMD EPYC), summing to 1.8 min.", "r²SCAN single point, 4 runs (spin-polarised, light settings): from 10 s (10 atoms, 128 k-points) to 18 s (20 atoms, 64 k-points) on 16 vCPUs (AMD EPYC), summing to 54 s.", "r²SCAN relaxation (10 atoms, 160 k-points, 4 steps): 14 s on 16 vCPUs (AMD EPYC).", "r²SCAN single point with band energies (10 atoms, 160 k-points, bands at 108 k-points): 10 s on 16 vCPUs (AMD EPYC).", "r²SCAN single point with density of states (10 atoms, 64 k-points, 512-point k-mesh for the density of states): 18 s on 4 vCPUs (AMD EPYC).", "r²SCAN+SOC single point with density of states (10 atoms, 64 k-points, 512-point k-mesh for the density of states): 14 s on 16 vCPUs (AMD EPYC).", "Together these used 34 vCPU-minutes."]}}